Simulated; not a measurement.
{"series": "cyclo[CCH(O)CH2CH2CHCHCH2CH2]* + O* → cyclo[CCH(O)CH2CH2CCHCH2CH2]* + OH*, on the clean faces of conductors", "what_changes": "the face", "about": "These values are gathered from the members' own records, and the series may have further members that aren't given here. A pair of members is compared in the methods that have both. The methods disagree on it if two put it in opposite orders, each by more than any stated margin, and it's otherwise too close to tell if one is within that margin. Signs are counted likewise. A percentage is null where the mean size is within the margin. Agreement between methods doesn't show that they're right.", "quantities": [{"quantity": "the reaction's energy, in eV", "methods_and_checks": ["Plane-wave PAW DFT. rev-vdW-DF2 made the structures and vibrations, from starts that learned potentials proposed, and r²SCAN+rVV10, optB88-vdW and RPBE are single points on those structures. optB88-vdW is close kin to rev-vdW-DF2, so their agreement shows little, and RPBE has no dispersion, so it binds large fragments too weakly. A star marks what is adsorbed. Each fragment is alone in its cell on a clean face, where a film that grows is crowded and rough. Energies are electronic, with no zero-point energy unless they say so. Against 9 binding energies of H, O and small molecules on Ru, Rh and Ir, derived from measurements, the mean absolute error was 0.33 eV (29% of the mean size) in rev-vdW-DF2, 0.49 (43%) in r²SCAN+rVV10, 0.33 (29%) in optB88-vdW and 0.29 (25%) in RPBE. In rev-vdW-DF2, all of them were too strong. RPBE's error is mostly that of NH₃ and two alkanes, which it binds too weakly or not at all. In rev-vdW-DF2, 7 differences between them of over 0.2 eV (0.61 on average) were 25% off, and 100% had the right sign. So rev-vdW-DF2 missed our pass mark (0.2 eV and 25%, with differences under 50% off and 85% right in sign). Trends between faces are barely tested. No measured case had a halogen, a precursor or a large ligand, or was on Mo or a compound."], "members": [{"member": "Ir(100)", "rev-vdW-DF2": -0.6, "r²SCAN+rVV10": -0.65, "optB88-vdW": -0.58, "RPBE": -0.59}, {"member": "Ir(111)", "rev-vdW-DF2": -0.28, "r²SCAN+rVV10": -0.27, "optB88-vdW": -0.29, "RPBE": -0.31}, {"member": "Rh(100)", "rev-vdW-DF2": -0.34, "r²SCAN+rVV10": -0.33, "optB88-vdW": -0.3, "RPBE": -0.3}], "agreement": {"margin": 0.05, "all methods but RPBE": {"on_each_member's_sign": {"agree": 3, "disagree": 0}, "on_each_pair's_order": {"agree": 2, "disagree": 0, "too_close_to_tell": 1}}, "all methods": {"on_each_member's_sign": {"agree": 3, "disagree": 0}, "on_each_pair's_order": {"agree": 2, "disagree": 0, "too_close_to_tell": 1}}, "r²SCAN+rVV10 against rev-vdW-DF2": {"on_each_member's_sign": {"agree": 3, "disagree": 0}, "on_each_pair's_order": {"agree": 3, "disagree": 0}, "mean_difference": -0.01, "mean_absolute_difference_as_percent_of_the_mean_size": 5.7, "mean_absolute_difference_in_changes_between_members_as_percent_of_their_mean_size": 18.8}, "optB88-vdW against rev-vdW-DF2": {"on_each_member's_sign": {"agree": 3, "disagree": 0}, "on_each_pair's_order": {"agree": 2, "disagree": 0, "too_close_to_tell": 1}, "mean_difference": 0.0167, "mean_absolute_difference_as_percent_of_the_mean_size": 5.7, "mean_absolute_difference_in_changes_between_members_as_percent_of_their_mean_size": 15.6}, "RPBE against rev-vdW-DF2": {"on_each_member's_sign": {"agree": 3, "disagree": 0}, "on_each_pair's_order": {"agree": 2, "disagree": 0, "too_close_to_tell": 1}, "mean_difference": 0.00667, "mean_absolute_difference_as_percent_of_the_mean_size": 6.6, "mean_absolute_difference_in_changes_between_members_as_percent_of_their_mean_size": 21.9}}}, {"quantity": "the barrier, as the rise from the reactants to the highest of them, the top and the products, in eV", "methods_and_checks": ["Plane-wave PAW DFT. rev-vdW-DF2 made the structures and vibrations, from starts that learned potentials proposed, and r²SCAN+rVV10, optB88-vdW and RPBE are single points on those structures. optB88-vdW is close kin to rev-vdW-DF2, so their agreement shows little, and RPBE has no dispersion, so it binds large fragments too weakly. A star marks what is adsorbed. Each fragment is alone in its cell on a clean face, where a film that grows is crowded and rough. Energies are electronic, with no zero-point energy unless they say so. Against 15 barriers of small molecules on Ru, Rh, Ir and NiAl, derived from measurements (three are those of functionals that match molecular beams, one of them RPBE), the mean absolute error was 0.41 eV (46% of the mean size) in rev-vdW-DF2, 0.50 (55%) in r²SCAN+rVV10, 0.35 (39%) in optB88-vdW and 0.16 (18%) in RPBE. On average rev-vdW-DF2 put the 7 from the gas 0.56 eV (77%) too low, the 5 splittings on the surface 0.29 eV (31%) too low and the 3 recombinations 0.28 eV (22%) too high. In rev-vdW-DF2, 29 differences between them of over 0.2 eV (0.87 on average) were 58% off, and 86% had the right sign. So rev-vdW-DF2 missed our pass mark (0.2 eV and 25%, with differences under 50% off and 85% right in sign). RPBE met it. Trends between faces are barely tested. No measured case had a halogen, a precursor or a large ligand, or was on Mo or a silicide."], "members": [{"member": "Ir(100)", "rev-vdW-DF2": 1.26, "r²SCAN+rVV10": 1.24, "optB88-vdW": 1.35, "RPBE": 1.31}, {"member": "Ir(111)", "rev-vdW-DF2": 1.39, "r²SCAN+rVV10": 1.56, "optB88-vdW": 1.38, "RPBE": 1.44}, {"member": "Rh(100)", "rev-vdW-DF2": 1.12, "r²SCAN+rVV10": 1.18, "optB88-vdW": 1.22, "RPBE": 1.23}], "agreement": {"margin": 0.05, "all methods but RPBE": {"on_each_member's_sign": {"agree": 3, "disagree": 0}, "on_each_pair's_order": {"agree": 2, "disagree": 0, "too_close_to_tell": 1}}, "all methods": {"on_each_member's_sign": {"agree": 3, "disagree": 0}, "on_each_pair's_order": {"agree": 2, "disagree": 0, "too_close_to_tell": 1}}, "r²SCAN+rVV10 against rev-vdW-DF2": {"on_each_member's_sign": {"agree": 3, "disagree": 0}, "on_each_pair's_order": {"agree": 3, "disagree": 0}, "mean_difference": 0.07, "mean_absolute_difference_as_percent_of_the_mean_size": 6.6, "mean_absolute_difference_in_changes_between_members_as_percent_of_their_mean_size": 70.4}, "optB88-vdW against rev-vdW-DF2": {"on_each_member's_sign": {"agree": 3, "disagree": 0}, "on_each_pair's_order": {"agree": 2, "disagree": 0, "too_close_to_tell": 1}, "mean_difference": 0.06, "mean_absolute_difference_as_percent_of_the_mean_size": 5.3, "mean_absolute_difference_in_changes_between_members_as_percent_of_their_mean_size": 40.7}, "RPBE against rev-vdW-DF2": {"on_each_member's_sign": {"agree": 3, "disagree": 0}, "on_each_pair's_order": {"agree": 3, "disagree": 0}, "mean_difference": 0.07, "mean_absolute_difference_as_percent_of_the_mean_size": 5.6, "mean_absolute_difference_in_changes_between_members_as_percent_of_their_mean_size": 22.2}}}]}